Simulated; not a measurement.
{"material": "amorphous SiO₂/largely crystalline HfO₂ with an oxide layer of 50% Ag and 50% Ge", "family": "dipole layers between amorphous silica and largely crystalline hafnia", "design": {"dopant": "Ag", "codopant": "Ge", "share": 50}, "added_cations_1e14_per_cm2": {"Ag": 3.63, "Ge": 3.63}, "method": "Learned potentials made this structure. NEP89 quenched the two films, and PET-MAD relaxed them, and then, with every mass set to 25 u, melted the middle of the stack at 5000 K, held it at 3200 K for 4.5 ps, cooled it to 1400 K in 9 ps and then to 100 K, and relaxed it. r²SCAN at 500 eV (PAW, Γ point, dipole correction) then relaxed it for up to 12 steps, towards 0.12 eV/Å. Atoms tagged 0 stayed where the potentials put them, and those tagged 2 moved as one body. The undoped stacks' and crystalline oxides' values were calculated beforehand in the DFT code, with the same PAW files. A threshold shift is the vacuum step of a blank, which is the same stack with a layer of HfO₂, less this stack's.", "check_against_measurements": "This method missed its check: for six elements, differences between mean shifts were 0.32 V off, where 0.25 was allowed and predicting no change gives 0.44. That supports a large change's direction, and not its size. The other quantities are unchecked. No measured shift was compared for Ag. No measured shift was compared for Ge.", "limits": "There is no silicon channel, gate metal or fixed charge, and the layer was put at the interface by hand. The potentials have no explicit long-range electrostatics. PET-MAD's energies favour large dipoles more than r²SCAN's do, so it probably exaggerates differences between layers. The slab's free faces can set its gap. The melt's height is fixed by an assumed volume for each oxide, which the added thickness mostly repeats.", "note": "This is one small glass. Its step scatters from glass to glass by 0.6 to 1.2 V, depending on the layer, so only the mean of many is a prediction. A state's shares are as the DFT code divides it among the atoms, and another division would give other shares.", "zero_of_the_shifts": "The blank only adds HfO₂ to HfO₂, which should shift nothing, yet its vacuum step lies 0.26 ± 0.05 V from that of the stack with no layer, for an unknown cause. So the zero of these shifts is unsure by about that much, and those from the blank were mostly more negative than the measured ones.", "threshold_shift_of_all_cells_V": {"mean": -0.768, "standard_error": 0.079, "cells": 123, "mean_from_the_stack_with_no_layer": -0.512}, "r2SCAN": {"vacuum_step_hafnia_less_silica_eV": -1.347, "slab_gap_eV": 2.05, "highest_filled_state_shares": {"O": 0.46, "Si": 0.0, "Hf": 0.04, "Ge": 0.0, "Ag": 0.5}, "lowest_empty_state_shares": {"O": 0.41, "Si": 0.02, "Hf": 0.05, "Ge": 0.06, "Ag": 0.46}, "threshold_shift_V": -0.494, "largest_force_left_eV_per_angstrom": 0.102, "dopants": {"Ag": {"effective_coordination_number": 3.41, "oxygen_bond_angstrom": 2.349, "share_of_its_oxygens_on_Si": 0.31, "share_of_its_oxygens_on_Hf": 0.69}, "Ge": {"effective_coordination_number": 4.17, "oxygen_bond_angstrom": 1.782, "share_of_its_oxygens_on_Si": 0.31, "share_of_its_oxygens_on_Hf": 0.62}}, "Si_O_Si_bridges": 41, "oxygens_on_one_Si": 14, "O_O_bonds": 0}, "structure_from_the_learned_potentials": {"cell_angstrom": [10.5, 10.5, 29.0], "elements": "O Si O Si O O Si Si O Si O Si O O O O Si O O O O Si Si O O O Si O O O O O Si O O O O Si O O O O Si O O Si Si Si O O O Si O O Si O O O O O O Si Si O O O O O Si Si Si Si O Hf O O Hf O O O Hf Hf O O O Hf O Hf O Hf O O Hf O O O O Hf O O O O O Hf Hf O O Hf Hf O O Hf Hf O Hf O O Hf O O O O O O O O Hf O Hf O Hf O O O O O O Hf O O O Hf Hf Hf O Ge Ag Ge Ag Ge O Ag O O O O O O O Ge O Ag", "tags": "001110000111110001010111100110010101011101101011111100110110000000000011112222222112121111212222121111112121222222222121111222211122121211112111111111111111111111", "positions_angstrom": [[10.264, 2.8, 5.479], [2.263, 7.018, 7.024], [5.393, 5.24, 12.372], [9.189, 1.148, 10.702], [6.015, 10.436, 10.786], [3.798, 2.827, 8.269], [10.419, 5.594, 7.519], [8.931, 3.667, 5.988], [3.517, 6.931, 6.021], [5.213, 4.182, 13.596], [6.026, 2.14, 9.425], [4.458, 2.52, 9.712], [6.266, 2.978, 13.562], [4.303, 9.523, 12.39], [2.628, 7.058, 8.604], [5.298, 7.05, 7.844], [6.586, 6.3, 8.437], [7.413, 1.555, 18.003], [7.691, 7.498, 8.502], [8.738, 6.857, 10.981], [1.378, 5.684, 6.84], [10.375, 3.016, 15.256], [5.777, 9.056, 13.117], [9.374, 2.624, 10.068], [0.145, 0.378, 10.807], [4.754, 1.205, 6.327], [3.985, 2.627, 6.664], [8.181, 0.525, 9.542], [1.944, 0.246, 17.65], [5.816, 10.239, 8.298], [1.142, 0.468, 6.11], [5.47, 8.072, 14.352], [9.658, 3.0, 8.549], [3.9, 9.062, 9.907], [2.437, 2.69, 6.116], [3.688, 3.585, 13.442], [10.167, 6.987, 8.296], [8.16, 7.458, 12.44], [4.27, 3.915, 10.492], [6.454, 10.431, 13.511], [7.506, 3.908, 5.202], [1.578, 8.453, 10.672], [6.587, 0.603, 9.438], [3.308, 9.922, 7.42], [7.772, 6.44, 13.634], [5.055, 7.336, 6.257], [0.527, 9.534, 9.973], [9.038, 7.452, 9.448], [6.108, 5.759, 9.892], [8.926, 2.798, 14.709], [9.572, 8.892, 9.833], [4.854, 5.393, 10.869], [1.452, 8.335, 6.516], [1.031, 9.946, 8.516], [2.96, 7.752, 10.02], [3.798, 1.206, 10.514], [5.306, 8.948, 6.034], [3.693, 6.565, 10.859], [9.286, 8.459, 13.226], [5.923, 6.235, 5.392], [10.247, 4.506, 8.702], [1.723, 9.815, 7.094], [6.281, 4.722, 5.963], [6.855, 5.044, 7.452], [4.933, 3.802, 6.035], [8.547, 2.899, 7.371], [9.44, 5.187, 6.298], [0.447, 2.175, 7.964], [0.943, 2.064, 6.395], [4.836, 10.209, 6.992], [4.428, 10.22, 10.899], [9.516, 5.781, 16.396], [9.694, 5.742, 18.046], [9.198, 1.074, 19.644], [0.63, 6.33, 23.735], [0.625, 8.772, 23.796], [9.379, 2.384, 23.374], [2.376, 6.379, 21.776], [4.125, 6.329, 23.733], [2.377, 1.131, 21.792], [2.376, 7.625, 23.365], [7.458, 10.419, 16.763], [5.33, 5.106, 14.944], [9.376, 9.104, 21.983], [6.788, 8.264, 12.081], [5.879, 2.384, 23.374], [1.933, 2.761, 19.14], [6.604, 6.655, 15.269], [4.1, 7.765, 19.184], [2.362, 6.668, 19.69], [5.873, 6.383, 21.775], [0.011, 4.423, 16.183], [0.629, 4.966, 22.258], [2.377, 3.849, 21.977], [7.628, 8.772, 23.798], [0.627, 3.528, 23.793], [7.99, 5.423, 16.185], [9.376, 7.627, 23.367], [1.074, 3.068, 14.158], [5.71, 7.066, 17.278], [7.86, 8.403, 15.987], [4.358, 1.466, 18.328], [0.447, 9.508, 15.524], [9.387, 6.818, 19.753], [4.127, 10.218, 22.274], [7.615, 7.567, 19.412], [9.38, 6.379, 21.779], [7.575, 1.509, 13.81], [7.628, 10.22, 22.277], [5.878, 3.854, 21.979], [7.628, 1.086, 23.751], [2.377, 2.381, 23.374], [0.627, 10.218, 22.275], [9.381, 3.85, 21.975], [7.63, 4.966, 22.256], [0.63, 1.084, 23.751], [4.125, 8.77, 23.795], [6.003, 6.304, 19.455], [4.128, 1.084, 23.75], [8.662, 0.109, 15.124], [7.779, 5.149, 20.107], [4.132, 10.473, 20.225], [0.553, 0.282, 20.102], [5.878, 9.108, 21.987], [7.63, 3.528, 23.789], [5.878, 1.135, 21.792], [5.876, 7.626, 23.365], [3.743, 9.214, 16.581], [0.774, 4.138, 18.388], [3.331, 2.8, 16.163], [4.127, 4.965, 22.258], [2.376, 9.104, 21.983], [4.119, 5.394, 20.166], [9.378, 1.13, 21.793], [0.677, 7.755, 19.592], [7.625, 6.331, 23.729], [9.476, 10.463, 17.823], [7.661, 3.618, 18.695], [2.969, 0.864, 14.591], [0.688, 5.17, 20.116], [4.126, 3.527, 23.79], [4.021, 0.825, 16.412], [2.416, 0.91, 19.558], [5.955, 0.858, 19.622], [0.349, 1.954, 16.406], [9.32, 8.754, 14.985], [2.151, 9.564, 13.484], [2.733, 2.619, 14.513], [1.9, 7.691, 16.426], [4.809, 8.489, 17.733], [5.997, 9.738, 18.144], [3.809, 5.125, 16.603], [5.925, 0.833, 15.885], [6.071, 4.702, 18.258], [9.63, 2.959, 18.841], [8.547, 1.29, 12.14], [7.678, 10.36, 20.165], [10.148, 7.075, 15.654], [2.137, 5.657, 17.95], [0.398, 0.249, 16.809], [7.272, 2.463, 20.181], [4.232, 3.506, 19.064]]}, "structure_after_r2SCAN": {"cell_angstrom": [10.5, 10.5, 29.0], "elements": "O Si O Si O O Si Si O Si O Si O O O O Si O O O O Si Si O O O Si O O O O O Si O O O O Si O O O O Si O O Si Si Si O O O Si O O Si O O O O O O Si Si O O O O O Si Si Si Si O Hf O O Hf O O O Hf Hf O O O Hf O Hf O Hf O O Hf O O O O Hf O O O O O Hf Hf O O Hf Hf O O Hf Hf O Hf O O Hf O O O O O O O O Hf O Hf O Hf O O O O O O Hf O O O Hf Hf Hf O Ge Ag Ge Ag Ge O Ag O O O O O O O Ge O Ag", "tags": "001110000111110001010111100110010101011101101011111100110110000000000011112222222112121111212222121111112121222222222121111222211122121211112111111111111111111111", "positions_angstrom": [[10.264, 2.8, 5.479], [2.263, 7.018, 7.024], [5.399, 5.208, 12.341], [9.178, 1.126, 10.667], [6.049, 10.416, 10.771], [3.798, 2.827, 8.269], [10.419, 5.594, 7.519], [8.931, 3.667, 5.988], [3.517, 6.931, 6.021], [5.18, 4.079, 13.487], [6.035, 2.133, 9.427], [4.463, 2.503, 9.708], [6.153, 2.814, 13.375], [4.329, 9.415, 12.322], [2.628, 7.058, 8.604], [5.298, 7.05, 7.844], [6.586, 6.3, 8.437], [7.51, 1.463, 17.79], [7.691, 7.498, 8.502], [8.767, 6.728, 10.888], [1.378, 5.684, 6.84], [10.359, 2.856, 15.06], [5.785, 8.87, 13.006], [9.368, 2.616, 10.066], [0.142, 0.378, 10.794], [4.754, 1.205, 6.327], [3.985, 2.627, 6.664], [8.2, 0.513, 9.472], [1.999, 0.104, 17.429], [5.816, 10.239, 8.298], [1.142, 0.468, 6.11], [5.472, 7.858, 14.218], [9.658, 3.0, 8.549], [3.932, 9.045, 9.858], [2.437, 2.69, 6.116], [3.616, 3.594, 13.338], [10.167, 6.987, 8.296], [8.166, 7.325, 12.32], [4.264, 3.899, 10.479], [6.517, 10.196, 13.439], [7.506, 3.908, 5.202], [1.611, 8.472, 10.676], [6.603, 0.6, 9.423], [3.308, 9.922, 7.42], [7.82, 6.302, 13.517], [5.055, 7.336, 6.257], [0.532, 9.53, 9.975], [9.046, 7.436, 9.424], [6.103, 5.742, 9.879], [8.869, 2.668, 14.606], [9.584, 8.858, 9.871], [4.849, 5.376, 10.845], [1.452, 8.335, 6.516], [1.031, 9.946, 8.516], [2.98, 7.753, 10.01], [3.823, 1.175, 10.505], [5.306, 8.948, 6.034], [3.696, 6.555, 10.851], [9.28, 8.354, 13.053], [5.923, 6.235, 5.392], [10.247, 4.506, 8.702], [1.723, 9.815, 7.094], [6.281, 4.722, 5.963], [6.855, 5.044, 7.452], [4.933, 3.802, 6.035], [8.547, 2.899, 7.371], [9.44, 5.187, 6.298], [0.447, 2.175, 7.964], [0.943, 2.064, 6.395], [4.836, 10.209, 6.992], [4.463, 10.186, 10.871], [9.587, 5.653, 16.17], [9.826, 5.668, 17.801], [9.25, 1.0, 19.419], [0.691, 6.229, 23.489], [0.686, 8.671, 23.55], [9.441, 2.283, 23.128], [2.437, 6.278, 21.53], [4.186, 6.228, 23.487], [2.438, 1.031, 21.546], [2.437, 7.524, 23.119], [7.555, 10.31, 16.592], [5.39, 4.919, 14.877], [9.437, 9.003, 21.737], [6.767, 8.083, 11.937], [5.94, 2.283, 23.128], [1.996, 2.649, 18.893], [6.654, 6.508, 15.149], [4.106, 7.7, 18.956], [2.412, 6.566, 19.453], [5.934, 6.282, 21.529], [0.059, 4.287, 15.94], [0.69, 4.866, 22.012], [2.438, 3.749, 21.731], [7.689, 8.671, 23.552], [0.688, 3.428, 23.546], [8.051, 5.267, 16.057], [9.438, 7.527, 23.12], [1.025, 2.846, 13.926], [5.765, 6.979, 17.112], [7.906, 8.264, 15.819], [4.44, 1.37, 18.07], [0.501, 9.37, 15.315], [9.458, 6.711, 19.51], [4.188, 10.118, 22.028], [7.691, 7.468, 19.181], [9.441, 6.279, 21.533], [7.484, 1.382, 13.743], [7.689, 10.119, 22.03], [5.94, 3.754, 21.733], [7.689, 0.986, 23.505], [2.439, 2.281, 23.128], [0.688, 10.118, 22.029], [9.442, 3.749, 21.729], [7.692, 4.865, 22.01], [0.692, 0.984, 23.505], [4.186, 8.669, 23.548], [6.081, 6.2, 19.221], [4.189, 0.983, 23.504], [8.73, -0.028, 14.957], [7.853, 5.047, 19.852], [4.199, 10.385, 19.979], [0.614, 0.197, 19.869], [5.939, 9.007, 21.741], [7.692, 3.428, 23.543], [5.939, 1.035, 21.546], [5.937, 7.525, 23.119], [3.857, 9.156, 16.328], [0.837, 4.02, 18.143], [3.302, 2.677, 15.978], [4.188, 4.865, 22.011], [2.437, 9.004, 21.737], [4.172, 5.294, 19.92], [9.439, 1.03, 21.547], [0.737, 7.655, 19.372], [7.686, 6.231, 23.483], [9.538, 10.334, 17.623], [7.719, 3.518, 18.432], [3.08, 0.775, 14.342], [0.756, 5.055, 19.872], [4.188, 3.426, 23.544], [4.15, 0.75, 16.157], [2.472, 0.801, 19.313], [6.016, 0.79, 19.395], [0.376, 1.818, 16.213], [9.356, 8.624, 14.802], [2.13, 9.448, 13.34], [2.702, 2.504, 14.326], [2.007, 7.564, 16.078], [4.855, 8.414, 17.529], [6.057, 9.655, 17.909], [3.783, 5.087, 16.349], [6.085, 0.852, 15.665], [6.116, 4.601, 18.033], [9.693, 2.874, 18.602], [8.479, 1.216, 12.077], [7.734, 10.276, 19.921], [10.183, 6.942, 15.396], [2.18, 5.564, 17.7], [0.457, 0.111, 16.598], [7.351, 2.379, 19.949], [4.275, 3.4, 18.805]]}, "run_times": ["melt and quench of 2 cells with the learned potential PET-MAD, 64 runs (162 atoms): 2,078 to 6,622 s each on 4 vCPUs (AMD EPYC, Intel Xeon).", "r²SCAN relaxation, 127 runs (162 atoms): 109 to 910 s each on 16 vCPUs (AMD EPYC, Intel Xeon).", "HSE06 single point, 3 runs (162 atoms): 580 to 706 s each on 16 vCPUs (AMD EPYC)."]}